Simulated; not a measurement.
{"formula": "AgSeS2O8", "space_group": "C2/m", "property": "effective masses", "method": {"name": "r²SCAN+rVV10 without spin–orbit coupling or phonons, as the bare bands' conductivity masses, averaged over each edge's carriers at 300 K", "program": "The DFT code and BoltzTraP2 26.3.1"}, "notes": ["A carrier's mass is the harmonic mean over directions.", "The distance to the next band is the least at one k-point, among the states within 0.1 eV of the edge.", "The masses are averaged over magnetic domains.", "The moments are held in their order, which a real crystal may have lost at 300 K. Another order, even of nearly the same energy, can halve or double a heavy mass.", "The remaining notes are on the crystal's structure and ground state.", "Where the moments lie on non-metals, the gap in r²SCAN+rVV10 can be far narrower than a hybrid functional's.", "r²SCAN+rVV10 can choose the wrong magnetic order, or give one to a crystal that really has none."], "caution": "Some of these results are doubtful; see the notes after them.", "structure": {"cell": {"a": 8.766, "b": 5.104, "c": 7.324, "beta": 100.25}, "sites": [["Ag", "2a", 0, 0, 0], ["Se", "2c", 0, 0, 0.5], ["S", "4i", 0.3748, 0, 0.263], ["O", "4i", 0.2907, 0, 0.0751], ["O", "4i", 0.2886, 0, 0.4125], ["O", "8j", 0.0148, 0.2608, 0.7162]], "relaxed_in": "r²SCAN+rVV10", "starting_structure": "a calculated one from the Alexandria database"}, "values": {"electron_mass_mₑ": 7.6, "electron_masses_by_direction_mₑ": {"at 3° from a": 3.8, "along b": 11, "at 3° from the normal to the ab plane": 28}, "electron_density_of_states_mass_mₑ": 8.3, "effective_density_of_conduction_states_at_300_K_per_cm3": 6e+20, "distance_to_the_next_conduction_band_of_its_spin_eV": 1.96, "hole_mass_mₑ": 2.6, "hole_masses_by_direction_mₑ": {"at 2° from [101]": 1.1, "along b": 7.2, "at 9° from [10−1]": 8.6}, "hole_density_of_states_mass_mₑ": 4.2, "effective_density_of_valence_states_at_300_K_per_cm3": 2.1e+20, "distance_to_the_next_valence_band_of_its_spin_eV": 0.03}, "ground_state": {"method": "r²SCAN+rVV10", "program": "dft", "energy_above_hull_meV_per_atom": 111, "magnetic_order": "antiferromagnetic"}, "notes_on_the_results": {"notes": ["The gap of these bands, 0.60 eV, is well under HSE06's, 1.68, so their edges may be other states than the real ones, or have other shapes.", "The magnetic cell is twice as large as the crystal's primitive cell. That folds the bands, so the next band can be the same one, brought from another wavevector.", "The remaining notes are on the crystal's structure and ground state.", "The crystal's relaxation moved far from the starting structure.", "The crystal's strongest bonds, judged by their lengths, formed layers before its relaxation, and now form a three-dimensional network."], "on_the_method": {"known_error": "We have no test on magnets or on bands as narrow as its electrons', whose masses depend strongly on the functional, and whose real carriers often hop as small polarons."}}, "run_times": {"this_property": ["r²SCAN+rVV10 single point with band energies, 5 runs (24 atoms, 120 k-points, spin-polarised): from 29 s (bands at 82 k-points) to 87 s (bands at 320 k-points) on 16 vCPUs (AMD EPYC), summing to 5.4 min.", "BoltzTraP2, band interpolation and Boltzmann transport (24 atoms, 10 bands, 602 irreducible k-points): 8 s on 4 vCPUs (AMD EPYC).", "Together these used 86 vCPU-minutes."]}}